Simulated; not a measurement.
{"series": "Ions by the loss of X from Al(OSiH3)X2, in the gas", "what_changes": "the ligand X", "about": "These values are gathered from the members' own records, and the series may have further members that aren't given here. A pair of members is compared in the methods that have both. The methods disagree on it if two put it in opposite orders, each by more than any stated margin, and it's otherwise too close to tell if one is within that margin. Signs are counted likewise. A percentage is null where the mean size is within the margin. Agreement between methods doesn't show that they're right.", "quantities": [{"quantity": "the threshold at 0 K of dissociative attachment, with the electron on what is lost, in eV", "methods_and_checks": ["A threshold is the least energy that an electron has to bring for the parts at rest, with no barrier or resonance calculated, and a negative one means that the step gives out energy. Single points in PySCF, in a triple-zeta basis with diffuse functions (quadruple zeta for CCSD(T)), on ωB97X-D3(BJ) structures, with a shared spin–orbit shift and, unless the value is vertical, zero-point energy. A member may never have been made. Each ion has the lowest form that any start reached. Other isomers weren't searched for, and may lie lower. Thresholds of attachment aren't checked against measurements."], "members": [{"member": "e⁻ + AlH2(OSiH3) → AlH(OSiH3) + H⁻ (X = H)", "ωB97M-V": 2.88, "PBE0-D3(BJ)": 2.79, "r²SCAN-D4": 2.72, "B2GP-PLYP-D3(BJ)": 2.99, "CCSD(T)": 2.88}, {"member": "e⁻ + AlMe2(OSiH3) → AlMe(OSiH3) + CH3⁻ (X = Me)", "ωB97M-V": 3.57, "PBE0-D3(BJ)": 3.45, "r²SCAN-D4": 3.38, "B2GP-PLYP-D3(BJ)": 3.49, "CCSD(T)": 3.48}, {"member": "e⁻ + AlCl2(OSiH3) → AlCl(OSiH3) + Cl⁻ (X = Cl)", "ωB97M-V": 1.5, "PBE0-D3(BJ)": 1.35, "r²SCAN-D4": 1.35, "B2GP-PLYP-D3(BJ)": 1.44, "CCSD(T)": 1.5}], "agreement": {"margin": 0.05, "all methods": {"on_each_member's_sign": {"agree": 3, "disagree": 0}, "on_each_pair's_order": {"agree": 3, "disagree": 0}}, "PBE0-D3(BJ) against ωB97M-V": {"on_each_member's_sign": {"agree": 3, "disagree": 0}, "on_each_pair's_order": {"agree": 3, "disagree": 0}, "mean_difference": -0.12, "mean_absolute_difference_as_percent_of_the_mean_size": 4.5, "mean_absolute_difference_in_changes_between_members_as_percent_of_their_mean_size": 2.9}, "r²SCAN-D4 against ωB97M-V": {"on_each_member's_sign": {"agree": 3, "disagree": 0}, "on_each_pair's_order": {"agree": 3, "disagree": 0}, "mean_difference": -0.167, "mean_absolute_difference_as_percent_of_the_mean_size": 6.3, "mean_absolute_difference_in_changes_between_members_as_percent_of_their_mean_size": 1.9}, "B2GP-PLYP-D3(BJ) against ωB97M-V": {"on_each_member's_sign": {"agree": 3, "disagree": 0}, "on_each_pair's_order": {"agree": 3, "disagree": 0}, "mean_difference": -0.01, "mean_absolute_difference_as_percent_of_the_mean_size": 3.1, "mean_absolute_difference_in_changes_between_members_as_percent_of_their_mean_size": 9.2}, "CCSD(T) against ωB97M-V": {"on_each_member's_sign": {"agree": 3, "disagree": 0}, "on_each_pair's_order": {"agree": 3, "disagree": 0}, "mean_difference": -0.03, "mean_absolute_difference_as_percent_of_the_mean_size": 1.1, "mean_absolute_difference_in_changes_between_members_as_percent_of_their_mean_size": 4.3}}}, {"quantity": "the threshold at 0 K of dissociative ionisation, in eV", "methods_and_checks": ["A threshold is the least energy that an electron has to bring for the parts at rest, with no barrier or resonance calculated, and a negative one means that the step gives out energy. Single points in PySCF, in a triple-zeta basis with diffuse functions (quadruple zeta for CCSD(T)), on ωB97X-D3(BJ) structures, with a shared spin–orbit shift and, unless the value is vertical, zero-point energy. A member may never have been made. Each ion has the lowest form that any start reached. Other isomers weren't searched for, and may lie lower. The check that follows covers only the members that are marked as within it. On 16 measured thresholds of dissociative ionisation (of halomethanes, three hydrides and three carbonyls), ωB97M-V is off by a mean of 0.25 eV (2.1%), which passes the limit of 3% that was set beforehand, as do its trends."], "members": [{"member": "e⁻ + AlH2(OSiH3) → AlH(OSiH3)⁺ + H + 2 e⁻ (X = H)", "ωB97M-V": 10.51, "PBE0-D3(BJ)": 10.47, "r²SCAN-D4": 10.57, "B2GP-PLYP-D3(BJ)": 10.44, "CCSD(T)": 10.57}, {"member": "e⁻ + AlMe2(OSiH3) → AlMe(OSiH3)⁺ + CH3 + 2 e⁻ (X = Me)", "ωB97M-V": 10.04, "PBE0-D3(BJ)": 10.01, "r²SCAN-D4": 9.95, "B2GP-PLYP-D3(BJ)": 9.93, "CCSD(T)": 10.07}, {"member": "e⁻ + AlCl2(OSiH3) → AlCl(OSiH3)⁺ + Cl + 2 e⁻ (X = Cl)", "ωB97M-V": 12.43, "PBE0-D3(BJ)": 12.43, "r²SCAN-D4": 12.53, "B2GP-PLYP-D3(BJ)": 12.36, "CCSD(T)": 12.46}], "agreement": {"margin": 0.05, "all methods": {"on_each_member's_sign": {"agree": 3, "disagree": 0}, "on_each_pair's_order": {"agree": 3, "disagree": 0}}, "PBE0-D3(BJ) against ωB97M-V": {"on_each_member's_sign": {"agree": 3, "disagree": 0}, "on_each_pair's_order": {"agree": 3, "disagree": 0}, "mean_difference": -0.0233, "mean_absolute_difference_as_percent_of_the_mean_size": 0.2, "mean_absolute_difference_in_changes_between_members_as_percent_of_their_mean_size": 1.7}, "r²SCAN-D4 against ωB97M-V": {"on_each_member's_sign": {"agree": 3, "disagree": 0}, "on_each_pair's_order": {"agree": 3, "disagree": 0}, "mean_difference": 0.0233, "mean_absolute_difference_as_percent_of_the_mean_size": 0.8, "mean_absolute_difference_in_changes_between_members_as_percent_of_their_mean_size": 7.9}, "B2GP-PLYP-D3(BJ) against ωB97M-V": {"on_each_member's_sign": {"agree": 3, "disagree": 0}, "on_each_pair's_order": {"agree": 3, "disagree": 0}, "mean_difference": -0.0833, "mean_absolute_difference_as_percent_of_the_mean_size": 0.8, "mean_absolute_difference_in_changes_between_members_as_percent_of_their_mean_size": 1.7}, "CCSD(T) against ωB97M-V": {"on_each_member's_sign": {"agree": 3, "disagree": 0}, "on_each_pair's_order": {"agree": 3, "disagree": 0}, "mean_difference": 0.04, "mean_absolute_difference_as_percent_of_the_mean_size": 0.4, "mean_absolute_difference_in_changes_between_members_as_percent_of_their_mean_size": 1.3}}}, {"quantity": "the threshold at 0 K of dissociative attachment, with the electron on what remains, in eV", "methods_and_checks": ["A threshold is the least energy that an electron has to bring for the parts at rest, with no barrier or resonance calculated, and a negative one means that the step gives out energy. Single points in PySCF, in a triple-zeta basis with diffuse functions (quadruple zeta for CCSD(T)), on ωB97X-D3(BJ) structures, with a shared spin–orbit shift and, unless the value is vertical, zero-point energy. A member may never have been made. Each ion has the lowest form that any start reached. Other isomers weren't searched for, and may lie lower. Thresholds of attachment aren't checked against measurements."], "members": [{"member": "e⁻ + AlH2(OSiH3) → AlH(OSiH3)⁻ + H (X = H)", "ωB97M-V": 2.24, "PBE0-D3(BJ)": 2.11, "r²SCAN-D4": 2.22, "B2GP-PLYP-D3(BJ)": 2.3, "CCSD(T)": 2.23}, {"member": "e⁻ + AlMe2(OSiH3) → AlMe(OSiH3)⁻ + CH3 (X = Me)", "ωB97M-V": 2.3, "PBE0-D3(BJ)": 2.23, "r²SCAN-D4": 2.16, "B2GP-PLYP-D3(BJ)": 2.28, "CCSD(T)": 2.2}, {"member": "e⁻ + AlCl2(OSiH3) → AlCl(OSiH3)⁻ + Cl (X = Cl)", "ωB97M-V": 2.83, "PBE0-D3(BJ)": 2.83, "r²SCAN-D4": 2.99, "B2GP-PLYP-D3(BJ)": 2.91, "CCSD(T)": 2.86}], "agreement": {"margin": 0.05, "all methods": {"on_each_member's_sign": {"agree": 3, "disagree": 0}, "on_each_pair's_order": {"agree": 2, "disagree": 1}}, "PBE0-D3(BJ) against ωB97M-V": {"on_each_member's_sign": {"agree": 3, "disagree": 0}, "on_each_pair's_order": {"agree": 3, "disagree": 0}, "mean_difference": -0.0667, "mean_absolute_difference_as_percent_of_the_mean_size": 2.7, "mean_absolute_difference_in_changes_between_members_as_percent_of_their_mean_size": 22.0}, "r²SCAN-D4 against ωB97M-V": {"on_each_member's_sign": {"agree": 3, "disagree": 0}, "on_each_pair's_order": {"agree": 2, "disagree": 1}, "mean_difference": 0.0, "mean_absolute_difference_as_percent_of_the_mean_size": 4.3, "mean_absolute_difference_in_changes_between_members_as_percent_of_their_mean_size": 50.8}, "B2GP-PLYP-D3(BJ) against ωB97M-V": {"on_each_member's_sign": {"agree": 3, "disagree": 0}, "on_each_pair's_order": {"agree": 2, "disagree": 0, "too_close_to_tell": 1}, "mean_difference": 0.04, "mean_absolute_difference_as_percent_of_the_mean_size": 2.2, "mean_absolute_difference_in_changes_between_members_as_percent_of_their_mean_size": 16.9}, "CCSD(T) against ωB97M-V": {"on_each_member's_sign": {"agree": 3, "disagree": 0}, "on_each_pair's_order": {"agree": 2, "disagree": 0, "too_close_to_tell": 1}, "mean_difference": -0.0267, "mean_absolute_difference_as_percent_of_the_mean_size": 1.9, "mean_absolute_difference_in_changes_between_members_as_percent_of_their_mean_size": 22.0}}}]}